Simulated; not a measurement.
{"formula": "SnTe", "space_group": "Fm-3m", "property": "relaxed structure and ground state", "method": {"name": "vdW-DF3-opt2", "program": "VASP 6.6.1", "in_general": "The crystal is relaxed with density functional theory in VASP, a plane-wave PAW code, using vdW-DF3-opt2, a nonlocal van der Waals functional, with spin. DFT starts from a learned potential's guess (PET-MAD or PET-OMat) where that lies near the starting structure, and from the starting structure too where the guess goes far. A few collinear magnetic orders are tried wherever a moment survives, and the relaxation keeps the starting symmetry unless such an order lowers it. All this is at 0 K, for perfectly ordered crystals, without zero-point energy, spin–orbit coupling or a Hubbard U. VASP gives the energies, forces and stresses, and our own optimiser moves the atoms and the cell, with the stress corrected for the finite cutoff."}, "values": {"volume_Å3_per_atom": 32.14, "density_g_per_cm3": 6.36, "formation_energy_eV_per_atom": -0.301, "band_gap_eV": 0.0, "magnetic_order": "none"}, "structure": {"cell": {"a": 6.359}, "sites": [["Sn", "4a", 0, 0, 0], ["Te", "4b", 0.5, 0.5, 0.5]], "relaxed_in": "vdW-DF3-opt2", "starting_structure": "a measured one from the Crystallography Open Database", "before_relaxation": {"space_group": "Fm-3m", "cell": {"a": 6.32}, "sites": [["Sn", "4a", 0, 0, 0], ["Te", "4b", 0.5, 0.5, 0.5]]}}, "measured": ["Measured at an unlisted temperature: a = 6.320 Å (Russian Journal of Inorganic Chemistry 31, 729, 1986; COD 4031692). The relaxed volume is 1.9% larger."], "notes_on_the_results": {"notes": ["Relaxed SnTe: space group Fm-3m, 2 atoms in the primitive cell, 32.14 Å³ per atom, 6.36 g/cm³", "Neighbours: Sn has 6 Te at 3.18 Å [SnTe₆ octahedron]. Te has 6 Sn at 3.18 Å.", "Formation energy: −0.301 eV per atom, from white Sn (space group I4_1/amd; vdW-DF3-opt2 puts this form 13 meV per atom lower than grey Sn) and trigonal Te (space group P3_121).", "Magnetism: no moments survive from a start with parallel spins.", "Band gap (vdW-DF3-opt2): none, or under 0.05 eV, as the valence and conduction bands touch or nearly do. They are at most 0.01 eV apart, and the search goes no further. The density of states at the Fermi level, averaged over about 0.1 eV, is under 0.02 per eV per atom."]}, "run_times": {"this_calculation": ["VASP, vdW-DF3-opt2 single point, 2 runs (2 atoms): 15 s (4×4×4 k-mesh, spin-polarised, light settings) and 23 s (7×7×7 k-mesh) on 16 vCPUs (AMD EPYC).", "The learned potential PET-OMat, finite-difference Hessian to precondition DFT's relaxation (2 atoms): 8 s on 4 vCPUs (AMD EPYC).", "VASP, vdW-DF3-opt2 relaxation (2 atoms, 9×9×9 k-mesh, 3 steps): 43 s on 16 vCPUs (AMD EPYC).", "VASP, vdW-DF3-opt2 single point with band energies (2 atoms, 7×7×7 k-mesh, bands at 259 k-points): 48 s on 16 vCPUs (AMD EPYC).", "Together these used 35 vCPU-minutes."]}}